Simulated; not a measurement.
{"formula": "NaOsF6", "space_group": "Fm-3m", "property": "band gap", "method": {"name": "HSE06, without phonons or spin–orbit coupling", "program": "dft", "known_error": "In our one test on a magnet of a 4d or 5d metal HSE06's gap was about 2 eV wider than the measured one, and in 44 magnetic insulators of 3d metals it missed by 0.7 eV on average."}, "notes": ["Whether the gap is direct is judged in the zone of the magnetic cell, which is twice as large as the crystal's primitive cell and folds its bands.", "Excitations within a partly filled d shell can absorb light far below this gap.", "Spin–orbit coupling, which is left out, may change this gap.", "The remaining notes are on the crystal's structure and ground state.", "The magnetic orders were compared without spin–orbit coupling, which is strong on Os, and can change which is lowest.", "r²SCAN can choose the wrong magnetic order, or give one to a crystal that really has none."], "caution": "The crystal's structure or ground state is in some doubt; see the notes after the results.", "values": {"band_gap_eV": 3.65, "gap_type": "indirect", "least_direct_gap_eV": 3.76, "band_gap_with_spin_orbit_eV": null}, "structure": {"cell": {"a": 8.307}, "sites": [["Na", "4a", 0, 0, 0], ["Os", "4b", 0.5, 0.5, 0.5], ["F", "24e", 0.273, 0, 0]], "relaxed_in": "r²SCAN", "starting_structure": "a calculated one, made by putting other elements into a structure from the Materials Project or the Crystallography Open Database and relaxing it with the learned potential PET-OMat"}, "ground_state": {"method": "r²SCAN", "program": "dft", "energy_above_hull_meV_per_atom": 7, "band_gap_eV": 2.11, "band_gap_with_spin_orbit_eV": 1.86, "magnetic_order": "antiferromagnetic"}, "notes_on_the_results": {"notes": ["HSE06 with spin–orbit coupling isn't set up here for magnets. The change that the coupling makes in r²SCAN would leave a gap of 3.40 eV, but what it does to this partly filled shell there needn't hold in HSE06.", "The remaining notes are on the crystal's structure and ground state.", "The crystal lies 7 meV per atom above another structure of this formula, one built by analogy with a form of LiOsF₆, in space group R-3."]}, "run_times": {"this_property": ["HSE06 single point with band energies (16 atoms, 32 k-points, bands at 1 k-point, spin-polarised): 17 s on 16 vCPUs (Intel Xeon)."]}}